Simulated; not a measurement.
{"formula": "In3GaP4", "space_group": "P-43m", "property": "band gap", "method": {"name": "HSE06, without phonons or spin–orbit coupling, but for the values that name the coupling", "program": "dft", "known_error": "In our tests on 150 semiconductors to which it gave 1 to 4 eV, HSE06 missed the measured gap by 0.3 eV on average, and was up to about 1 eV too narrow in ionic ones."}, "structure": {"cell": {"a": 5.793}, "sites": [["In", "3c", 0, 0.5, 0.5], ["Ga", "1a", 0, 0, 0], ["P", "4e", 0.2388, 0.2388, 0.2388]], "relaxed_in": "r²SCAN", "starting_structure": "a calculated one from the Alexandria database"}, "values": {"band_gap_eV": 1.57, "gap_type": "direct", "valence_top_at": "Γ", "conduction_bottom_at": "Γ", "least_direct_gap_eV": 1.57, "band_gap_with_spin_orbit_eV": 1.54}, "measured": ["Measured on In0.75Ga0.25P (P63mc): band gap 1.6 eV (nanostructure, 10 K, photoluminescence assigned to band-to-band emission)."], "ground_state": {"method": "r²SCAN", "program": "dft", "energy_above_hull_meV_per_atom": 19, "band_gap_eV": 1.22, "magnetic_order": "none"}, "notes_on_the_results": {"notes": ["The gap with spin–orbit coupling is HSE06's, less the 0.03 eV that the coupling takes from the gap in r²SCAN on this structure."]}, "run_times": {"this_property": ["HSE06 single point with band energies (8 atoms, 5×5×5 k-mesh, bands at 2 k-points): 89 s on 16 vCPUs (Intel Xeon).", "r²SCAN+SOC single point with band energies (8 atoms, 54 k-points, with a search for the band edges): 50 s on 16 vCPUs (Intel Xeon).", "Together these used 37 vCPU-minutes.", "Of these, the runs added for a study of the band edges with spin–orbit coupling used 13 vCPU-minutes."]}}